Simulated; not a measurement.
{"series": "interstitial O beside site 64 in a stack of SiO₂ on Si(001) (model 3), and in stacks of the same bonding, by the channel's share of Ge", "what_changes": "the channel's share of Ge", "about": "These values are gathered from the members' own records, and the series may have further members that aren't given here. A pair of members is compared in the methods that have both. The methods disagree on it if two put it in opposite orders, each by more than any stated margin, and it's otherwise too close to tell if one is within that margin. Signs are counted likewise. A percentage is null where the mean size is within the margin. Agreement between methods doesn't show that they're right.", "quantities": [{"quantity": "the formation energy of charge 0, in eV, with atoms exchanged with their elements", "methods_and_checks": [{"for": ["0%: interstitial O, 6.7 Å into the Si from interface 2, Si(001) under SiO₂ (started beside Si64), from the valence edge of Si"], "about": "Plane-wave PAW DFT, with waves that fade out about a cutoff of 510 eV and end at 561, the one k-point (¼, ¼, ¼) and 0.01 eV of Gaussian smearing. The meta-GGA r²SCAN and the screened hybrid HSE06 each relaxed all the atoms, at a fixed lattice. Each cell is a periodic stack of 200 to 350 atoms or so, and a charge's images are corrected for in a model of layered dielectrics. Each charge has the lowest form that a search found near that site with the charge kept at the defect. Where a level lies outside the stack's gap, one of its charges is only metastable, and may lie several eV over a form that gives its carrier to the bands. A layer's band edges are calculated apart, in the same functional on a k-mesh, and lined up by the potential at its inner atoms. They are the bulk material's, and lack a thin layer's confinement, though a monolayer's are those of the lone sheet. A crystal's have r²SCAN's shift from spin–orbit coupling, which nothing else has, and a glass's lie in the tails of its bands. Against 10 measured levels of dangling bonds at Si and SiC under SiO₂, HSE06 was 0.58 eV off on average (28% of the gap). That failed our check, as it did no better between like cases than predicting no change. On Si its +1/0 levels were on average 0.31 eV too low (28%), and its 0/−1 levels 0.13 eV too high (12%). On SiC those of a C adatom over a second-layer C, which may not be the measured centre, were 2.01 eV too high (62%). Against 46 measured levels of main-group defects in bulk crystals, placed in the middle of such stacks' channels, HSE06 gave a value for 43, and was 0.13 eV off on average (7% of the gap). That missed our marks, but beat predicting no change between like cases. Against 24 measured levels of transition metals placed likewise, HSE06 was 0.18 eV off on average (13% of the gap). That passed our check. Against 9 measured levels in insulators, which are less surely assigned, HSE06 gave a value for 7, and was 0.54 eV off on average (8% of the insulator's calculated gap), mostly too low. That missed our marks, but beat predicting no change between like cases. Against 36 measured valence offsets at insulators, HSE06 was 0.73 eV off on average (36% of their size), mostly too low. That missed our marks, but beat predicting no change between like cases. HSE06's isotropic hyperfine couplings were a median of 22% from 9 measured ones. That missed our marks, but beat predicting no change between like cases. On SiO₂ on Si(001) (model 3): The disorder of so small a cell leaves a built-in field of about 0.5 V/nm in the film, in HSE06, which shifts its levels with depth."}, {"for": ["25%: interstitial O, 8.5 Å into the Si₀.₇₅Ge₀.₂₅ from interface 1, strained Si₀.₇₅Ge₀.₂₅(001) under SiO₂ (started beside Si64), from the valence edge of Si₀.₇₅Ge₀.₂₅"], "about": "Plane-wave PAW DFT, with waves that fade out about a cutoff of 510 eV and end at 561, the one k-point (¼, ¼, ¼) and 0.01 eV of Gaussian smearing. The meta-GGA r²SCAN and the screened hybrid HSE06 each relaxed all the atoms, at a fixed lattice. Each cell is a periodic stack of 200 to 350 atoms or so, and a charge's images are corrected for in a model of layered dielectrics. Each charge has the lowest form that a search found near that site with the charge kept at the defect. Where a level lies outside the stack's gap, one of its charges is only metastable, and may lie several eV over a form that gives its carrier to the bands. A layer's band edges are calculated apart, in the same functional on a k-mesh, and lined up by the potential at its inner atoms. They are the bulk material's, and lack a thin layer's confinement, though a monolayer's are those of the lone sheet. A crystal's have r²SCAN's shift from spin–orbit coupling, which nothing else has, and a glass's lie in the tails of its bands. Against 10 measured levels of dangling bonds at Si and SiC under SiO₂, HSE06 was 0.58 eV off on average (28% of the gap). That failed our check, as it did no better between like cases than predicting no change. On Si its +1/0 levels were on average 0.31 eV too low (28%), and its 0/−1 levels 0.13 eV too high (12%). On SiC those of a C adatom over a second-layer C, which may not be the measured centre, were 2.01 eV too high (62%). Against 46 measured levels of main-group defects in bulk crystals, placed in the middle of such stacks' channels, HSE06 gave a value for 43, and was 0.13 eV off on average (7% of the gap). That missed our marks, but beat predicting no change between like cases. Against 24 measured levels of transition metals placed likewise, HSE06 was 0.18 eV off on average (13% of the gap). That passed our check. Against 9 measured levels in insulators, which are less surely assigned, HSE06 gave a value for 7, and was 0.54 eV off on average (8% of the insulator's calculated gap), mostly too low. That missed our marks, but beat predicting no change between like cases. Against 36 measured valence offsets at insulators, HSE06 was 0.73 eV off on average (36% of their size), mostly too low. That missed our marks, but beat predicting no change between like cases. HSE06's isotropic hyperfine couplings were a median of 22% from 9 measured ones. That missed our marks, but beat predicting no change between like cases. On SiO₂ on strained Si₀.₇₅Ge₀.₂₅(001): The disorder of so small a cell leaves a built-in field of about 0.5 V/nm in the film, in HSE06, which shifts its levels with depth. The alloy's order has two planes of pure Si and two of half Ge in turn, which a trend with depth will follow. The three planes beside interface 2 have no Ge."}, {"for": ["50%: interstitial O, 8.6 Å into the Si₀.₅Ge₀.₅ from interface 1, strained Si₀.₅Ge₀.₅(001) under SiO₂ (started beside Si64), from the valence edge of Si₀.₅Ge₀.₅"], "about": "Plane-wave PAW DFT, with waves that fade out about a cutoff of 510 eV and end at 561, the one k-point (¼, ¼, ¼) and 0.01 eV of Gaussian smearing. The meta-GGA r²SCAN and the screened hybrid HSE06 each relaxed all the atoms, at a fixed lattice. Each cell is a periodic stack of 200 to 350 atoms or so, and a charge's images are corrected for in a model of layered dielectrics. Each charge has the lowest form that a search found near that site with the charge kept at the defect. Where a level lies outside the stack's gap, one of its charges is only metastable, and may lie several eV over a form that gives its carrier to the bands. A layer's band edges are calculated apart, in the same functional on a k-mesh, and lined up by the potential at its inner atoms. They are the bulk material's, and lack a thin layer's confinement, though a monolayer's are those of the lone sheet. A crystal's have r²SCAN's shift from spin–orbit coupling, which nothing else has, and a glass's lie in the tails of its bands. Against 10 measured levels of dangling bonds at Si and SiC under SiO₂, HSE06 was 0.58 eV off on average (28% of the gap). That failed our check, as it did no better between like cases than predicting no change. On Si its +1/0 levels were on average 0.31 eV too low (28%), and its 0/−1 levels 0.13 eV too high (12%). On SiC those of a C adatom over a second-layer C, which may not be the measured centre, were 2.01 eV too high (62%). Against 46 measured levels of main-group defects in bulk crystals, placed in the middle of such stacks' channels, HSE06 gave a value for 43, and was 0.13 eV off on average (7% of the gap). That missed our marks, but beat predicting no change between like cases. Against 24 measured levels of transition metals placed likewise, HSE06 was 0.18 eV off on average (13% of the gap). That passed our check. Against 9 measured levels in insulators, which are less surely assigned, HSE06 gave a value for 7, and was 0.54 eV off on average (8% of the insulator's calculated gap), mostly too low. That missed our marks, but beat predicting no change between like cases. Against 36 measured valence offsets at insulators, HSE06 was 0.73 eV off on average (36% of their size), mostly too low. That missed our marks, but beat predicting no change between like cases. HSE06's isotropic hyperfine couplings were a median of 22% from 9 measured ones. That missed our marks, but beat predicting no change between like cases. On SiO₂ on strained Si₀.₅Ge₀.₅(001): The disorder of so small a cell leaves a built-in field of about 0.5 V/nm in the film, in HSE06, which shifts its levels with depth."}], "members": [{"member": "0%: interstitial O, 6.7 Å into the Si from interface 2, Si(001) under SiO₂ (started beside Si64), from the valence edge of Si", "note": "A cell of twice the area moves HSE06's energy of charge 0 by +0.17 eV, so the values aren't converged to better than that.", "HSE06": -2.78, "HISS": -3.02, "r²SCAN": -2.96}, {"member": "25%: interstitial O, 8.5 Å into the Si₀.₇₅Ge₀.₂₅ from interface 1, strained Si₀.₇₅Ge₀.₂₅(001) under SiO₂ (started beside Si64), from the valence edge of Si₀.₇₅Ge₀.₂₅", "note": "A cell of twice the area moves HSE06's energy of charge 0 by +0.17 eV, so the values aren't converged to better than that.", "HSE06": -2.79, "HISS": -3.03, "r²SCAN": -2.98}, {"member": "50%: interstitial O, 8.6 Å into the Si₀.₅Ge₀.₅ from interface 1, strained Si₀.₅Ge₀.₅(001) under SiO₂ (started beside Si64), from the valence edge of Si₀.₅Ge₀.₅", "note": "A cell of twice the area moves HSE06's energy of charge 0 by +0.19 eV, so the values aren't converged to better than that.", "HSE06": -2.86, "HISS": -3.1, "r²SCAN": -3.05}], "agreement": {"margin": 0.05, "all methods": {"on_each_member's_sign": {"agree": 3, "disagree": 0}, "on_each_pair's_order": {"agree": 2, "disagree": 0, "too_close_to_tell": 1}}, "HISS against HSE06": {"on_each_member's_sign": {"agree": 3, "disagree": 0}, "on_each_pair's_order": {"agree": 2, "disagree": 0, "too_close_to_tell": 1}, "mean_difference": -0.24, "mean_absolute_difference_as_percent_of_the_mean_size": 8.5, "mean_absolute_difference_in_changes_between_members_as_percent_of_their_mean_size": 0.0}, "r²SCAN against HSE06": {"on_each_member's_sign": {"agree": 3, "disagree": 0}, "on_each_pair's_order": {"agree": 2, "disagree": 0, "too_close_to_tell": 1}, "mean_difference": -0.187, "mean_absolute_difference_as_percent_of_the_mean_size": 6.6, "mean_absolute_difference_in_changes_between_members_as_percent_of_their_mean_size": 12.5}}}]}